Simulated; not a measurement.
{"formula": "La3Y2Ge3", "space_group": "P6_3/mcm", "property": "electric field gradients and quadrupole couplings", "method": {"name": "r²SCAN", "program": "dft", "known_error": "In our tests on 74 crystals, none a known magnet or with a U, 83 quadrupole couplings lay typically 10% from the measured ones, but small ones can be far off, and in four salts with nearly degenerate d orbitals Fe's Mössbauer splittings were mostly 1.6 to 3 times too large."}, "notes": ["The gradients are for atoms at rest. Vzz is the tensor's principal value of largest size. A coupling is the size of eQVzz/h, for the isotope's tabulated quadrupole moment Q (Stone, IAEA, INDC(NDS)-0833, 2021).", "The gradients are those of the magnetic state, whose order, uneven filling of the orbitals or slight distortion can give a site a gradient or an asymmetry that the structure's symmetry forbids. Where it makes a site's atoms differ, the largest is given. An NQR line leaves out the hyperfine field of that order, which would split it."], "caution": "Some of these results are doubtful; see the notes after them.", "structure": {"cell": {"a": 8.897, "c": 6.621}, "sites": [["La", "6g", 0.2583, 0, 0.25], ["Y", "4d", "1/3", "2/3", 0], ["Ge", "6g", 0.6087, 0, 0.25]], "relaxed_in": "r²SCAN", "starting_structure": "a guess, made by putting other elements into a known structure and scaling its cell"}, "values": {"sites": {"La": {"Vzz_1e21_V_per_m2": -12.8, "asymmetry": 0.19, "Vzz_axis": "at right angles to c (towards a neighbouring Ge)", "isotope": "139La", "quadrupole_coupling_size_MHz": 63.9, "highest_NQR_line_MHz": 13.7}, "Y": {"Vzz_1e21_V_per_m2": 0.26, "asymmetry": 0.0}, "Ge": {"Vzz_1e21_V_per_m2": 5.96, "asymmetry": 0.77, "isotope": "73Ge", "quadrupole_coupling_size_MHz": 28.2, "highest_NQR_line_MHz": 4.47}}}, "ground_state": {"method": "r²SCAN", "program": "dft", "energy_above_hull_meV_per_atom": 50, "magnetic_order": "ferromagnetic", "kind_of_order_is_decided_in_this_method": false}, "notes_on_the_results": {"notes": ["At Y and Ge, a coarser mesh of k-points may change the gradient by up to a quarter, or by 0.04 × 10²¹ V/m² where it is small.", "The remaining notes are on the crystal's structure and ground state.", "The magnetic order is undecided, since the lowest states are too close to rank with confidence. DFT often gives a metal weak moments that the real one lacks, so this one's may not be real."]}, "run_times": {"this_property": ["r²SCAN single point with electric field gradients, 2 runs (16 atoms, spin-polarised): 74 s (490 k-points) and 95 s (288 k-points) on 16 vCPUs."]}}